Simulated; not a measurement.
{"series": "Responses to fields and strains: Al0.67Sc0.33N with n Y on cation sites, in a cell of 48 formula units, as a film at -2% strain", "what_changes": "the number n", "about": "These values are gathered from the members' own records, and the series may have further members that aren't given here. A pair of members is compared in the methods that have both. The methods disagree on it if two put it in opposite orders, each by more than any stated margin, and it's otherwise too close to tell if one is within that margin. Signs are counted likewise. A percentage is null where the mean size is within the margin. Agreement between methods doesn't show that they're right.", "quantities": [{"quantity": "the wurtzite phase's static permittivity along c", "methods_and_checks": ["DFT, for one domain at 0 K, from structures that the learned potential PET-MAD proposed. Each functional has its own relaxations. Against measurements, the static permittivity of stress-free cells in r²SCAN+rVV10 had errors of −35 to +15% (9 values) in AlN and its alloys."], "members": [{"member": "n = 0 (Al32Sc16N48)", "r²SCAN+rVV10": 11.62, "r²SCAN": 11.63, "PBEsol": 12.4, "LDA": 12.21}, {"member": "n = 4 (Al28Sc16Y4N48)", "r²SCAN+rVV10": 12.74, "r²SCAN": 12.76, "PBEsol": 13.64, "LDA": 13.46}, {"member": "n = 8 (Al24Sc16Y8N48)", "r²SCAN+rVV10": 13.98, "r²SCAN": 13.95, "PBEsol": 15.01, "LDA": 14.88}], "agreement": {"margin": 0.05, "all methods": {"on_each_member's_sign": {"agree": 3, "disagree": 0}, "on_each_pair's_order": {"agree": 3, "disagree": 0}}, "r²SCAN against r²SCAN+rVV10": {"on_each_member's_sign": {"agree": 3, "disagree": 0}, "on_each_pair's_order": {"agree": 3, "disagree": 0}, "mean_difference": 0.0, "mean_absolute_difference_as_percent_of_the_mean_size": 0.2, "mean_absolute_difference_in_changes_between_members_as_percent_of_their_mean_size": 2.1}, "PBEsol against r²SCAN+rVV10": {"on_each_member's_sign": {"agree": 3, "disagree": 0}, "on_each_pair's_order": {"agree": 3, "disagree": 0}, "mean_difference": 0.903, "mean_absolute_difference_as_percent_of_the_mean_size": 7.1, "mean_absolute_difference_in_changes_between_members_as_percent_of_their_mean_size": 10.6}, "LDA against r²SCAN+rVV10": {"on_each_member's_sign": {"agree": 3, "disagree": 0}, "on_each_pair's_order": {"agree": 3, "disagree": 0}, "mean_difference": 0.737, "mean_absolute_difference_as_percent_of_the_mean_size": 5.8, "mean_absolute_difference_in_changes_between_members_as_percent_of_their_mean_size": 13.1}}}, {"quantity": "the wurtzite phase's e33, in C/m²", "methods_and_checks": ["DFT, for one domain at 0 K, from structures that the learned potential PET-MAD proposed. Each functional has its own relaxations. Against measurements, the constants e of stress-free cells in r²SCAN+rVV10 had errors of −13 to +24% (14 values) in AlN and its alloys."], "members": [{"member": "n = 0 (Al32Sc16N48)", "r²SCAN+rVV10": 1.81, "r²SCAN": 1.73, "PBEsol": 1.9, "LDA": 2.04}, {"member": "n = 4 (Al28Sc16Y4N48)", "r²SCAN+rVV10": 2.0, "r²SCAN": 1.91, "PBEsol": 2.13, "LDA": 2.26}, {"member": "n = 8 (Al24Sc16Y8N48)", "r²SCAN+rVV10": 2.32, "r²SCAN": 2.2, "PBEsol": 2.49, "LDA": 2.66}], "agreement": {"margin": 0.015, "all methods": {"on_each_member's_sign": {"agree": 3, "disagree": 0}, "on_each_pair's_order": {"agree": 3, "disagree": 0}}, "r²SCAN against r²SCAN+rVV10": {"on_each_member's_sign": {"agree": 3, "disagree": 0}, "on_each_pair's_order": {"agree": 3, "disagree": 0}, "mean_difference": -0.0967, "mean_absolute_difference_as_percent_of_the_mean_size": 4.7, "mean_absolute_difference_in_changes_between_members_as_percent_of_their_mean_size": 7.8}, "PBEsol against r²SCAN+rVV10": {"on_each_member's_sign": {"agree": 3, "disagree": 0}, "on_each_pair's_order": {"agree": 3, "disagree": 0}, "mean_difference": 0.13, "mean_absolute_difference_as_percent_of_the_mean_size": 6.4, "mean_absolute_difference_in_changes_between_members_as_percent_of_their_mean_size": 15.7}, "LDA against r²SCAN+rVV10": {"on_each_member's_sign": {"agree": 3, "disagree": 0}, "on_each_pair's_order": {"agree": 3, "disagree": 0}, "mean_difference": 0.277, "mean_absolute_difference_as_percent_of_the_mean_size": 13.5, "mean_absolute_difference_in_changes_between_members_as_percent_of_their_mean_size": 21.6}}}, {"quantity": "the wurtzite phase's d33 with its plane clamped, in pm/V", "methods_and_checks": ["DFT, for one domain at 0 K, from structures that the learned potential PET-MAD proposed. Each functional has its own relaxations. Against measurements, the constants d of stress-free cells in r²SCAN+rVV10 had errors of −22 to +28% (9 values) in AlN and its alloys."], "members": [{"member": "n = 0 (Al32Sc16N48)", "r²SCAN+rVV10": 6.85, "r²SCAN": 6.45, "PBEsol": 7.88, "LDA": 8.3}, {"member": "n = 4 (Al28Sc16Y4N48)", "r²SCAN+rVV10": 8.4, "r²SCAN": 8.02, "PBEsol": 9.9, "LDA": 10.19}, {"member": "n = 8 (Al24Sc16Y8N48)", "r²SCAN+rVV10": 11.65, "r²SCAN": 10.95, "PBEsol": 14.06, "LDA": 14.7}], "agreement": {"margin": 0.05, "all methods": {"on_each_member's_sign": {"agree": 3, "disagree": 0}, "on_each_pair's_order": {"agree": 3, "disagree": 0}}, "r²SCAN against r²SCAN+rVV10": {"on_each_member's_sign": {"agree": 3, "disagree": 0}, "on_each_pair's_order": {"agree": 3, "disagree": 0}, "mean_difference": -0.493, "mean_absolute_difference_as_percent_of_the_mean_size": 5.5, "mean_absolute_difference_in_changes_between_members_as_percent_of_their_mean_size": 6.7}, "PBEsol against r²SCAN+rVV10": {"on_each_member's_sign": {"agree": 3, "disagree": 0}, "on_each_pair's_order": {"agree": 3, "disagree": 0}, "mean_difference": 1.65, "mean_absolute_difference_as_percent_of_the_mean_size": 18.4, "mean_absolute_difference_in_changes_between_members_as_percent_of_their_mean_size": 28.7}, "LDA against r²SCAN+rVV10": {"on_each_member's_sign": {"agree": 3, "disagree": 0}, "on_each_pair's_order": {"agree": 3, "disagree": 0}, "mean_difference": 2.1, "mean_absolute_difference_as_percent_of_the_mean_size": 23.4, "mean_absolute_difference_in_changes_between_members_as_percent_of_their_mean_size": 33.3}}}, {"quantity": "the wurtzite phase's thickness coupling kt², in %", "methods_and_checks": ["DFT, for one domain at 0 K, from structures that the learned potential PET-MAD proposed. Each functional has its own relaxations. Against measurements, the coupling of stress-free cells in r²SCAN+rVV10 had errors of −4 to +94% (7 values) in AlN and its alloys."], "members": [{"member": "n = 0 (Al32Sc16N48)", "r²SCAN+rVV10": 10.8, "r²SCAN": 9.7, "PBEsol": 12.0, "LDA": 13.5}, {"member": "n = 4 (Al28Sc16Y4N48)", "r²SCAN+rVV10": 12.9, "r²SCAN": 12.0, "PBEsol": 14.9, "LDA": 16.2}, {"member": "n = 8 (Al24Sc16Y8N48)", "r²SCAN+rVV10": 17.9, "r²SCAN": 16.3, "PBEsol": 20.9, "LDA": 22.9}], "agreement": {"margin": 0.15, "all methods": {"on_each_member's_sign": {"agree": 3, "disagree": 0}, "on_each_pair's_order": {"agree": 3, "disagree": 0}}, "r²SCAN against r²SCAN+rVV10": {"on_each_member's_sign": {"agree": 3, "disagree": 0}, "on_each_pair's_order": {"agree": 3, "disagree": 0}, "mean_difference": -1.2, "mean_absolute_difference_as_percent_of_the_mean_size": 8.7, "mean_absolute_difference_in_changes_between_members_as_percent_of_their_mean_size": 9.9}, "PBEsol against r²SCAN+rVV10": {"on_each_member's_sign": {"agree": 3, "disagree": 0}, "on_each_pair's_order": {"agree": 3, "disagree": 0}, "mean_difference": 2.07, "mean_absolute_difference_as_percent_of_the_mean_size": 14.9, "mean_absolute_difference_in_changes_between_members_as_percent_of_their_mean_size": 25.4}, "LDA against r²SCAN+rVV10": {"on_each_member's_sign": {"agree": 3, "disagree": 0}, "on_each_pair's_order": {"agree": 3, "disagree": 0}, "mean_difference": 3.67, "mean_absolute_difference_as_percent_of_the_mean_size": 26.4, "mean_absolute_difference_in_changes_between_members_as_percent_of_their_mean_size": 32.4}}}, {"quantity": "the wurtzite phase's C33, in GPa", "methods_and_checks": ["DFT, for one domain at 0 K, from structures that the learned potential PET-MAD proposed. Each functional has its own relaxations. Against measurements, the stiffness of stress-free cells in r²SCAN+rVV10 had errors of −16 to +14% (19 values) in AlN and its alloys."], "members": [{"member": "n = 0 (Al32Sc16N48)", "r²SCAN+rVV10": 265.0, "r²SCAN": 268.0, "PBEsol": 241.0, "LDA": 246.0}, {"member": "n = 4 (Al28Sc16Y4N48)", "r²SCAN+rVV10": 238.0, "r²SCAN": 239.0, "PBEsol": 215.0, "LDA": 222.0}, {"member": "n = 8 (Al24Sc16Y8N48)", "r²SCAN+rVV10": 199.0, "r²SCAN": 201.0, "PBEsol": 177.0, "LDA": 181.0}], "agreement": {"margin": 1.5, "all methods": {"on_each_member's_sign": {"agree": 3, "disagree": 0}, "on_each_pair's_order": {"agree": 3, "disagree": 0}}, "r²SCAN against r²SCAN+rVV10": {"on_each_member's_sign": {"agree": 3, "disagree": 0}, "on_each_pair's_order": {"agree": 3, "disagree": 0}, "mean_difference": 2.0, "mean_absolute_difference_as_percent_of_the_mean_size": 0.9, "mean_absolute_difference_in_changes_between_members_as_percent_of_their_mean_size": 3.0}, "PBEsol against r²SCAN+rVV10": {"on_each_member's_sign": {"agree": 3, "disagree": 0}, "on_each_pair's_order": {"agree": 3, "disagree": 0}, "mean_difference": -23.0, "mean_absolute_difference_as_percent_of_the_mean_size": 9.8, "mean_absolute_difference_in_changes_between_members_as_percent_of_their_mean_size": 3.0}, "LDA against r²SCAN+rVV10": {"on_each_member's_sign": {"agree": 3, "disagree": 0}, "on_each_pair's_order": {"agree": 3, "disagree": 0}, "mean_difference": -17.7, "mean_absolute_difference_as_percent_of_the_mean_size": 7.5, "mean_absolute_difference_in_changes_between_members_as_percent_of_their_mean_size": 4.5}}}]}